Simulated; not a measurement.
{"step": "WF6* + H* → WF5* + HF*", "face": "W(110)", "about": "Part of a network of reactions for the thermal atomic layer deposition of W on itself. The slab was cut from the crystal at rev-vdW-DF2's lattice (a = 3.172 Å), and is 6.7 Å thick, with its lowest 50% of atoms held. In rev-vdW-DF2's tests of this slab with Cl, CO and an adatom, a finer k-mesh than the energies' moved an energy of adsorption by up to 0.04 eV (2.1%), a wider cell (where the site was the same) by 0.010 eV (0.5%), and more held layers by 0.02 eV (0.8%), where the percentages are of those energies' mean size.", "method": "Plane-wave PAW DFT in our DFT code. rev-vdW-DF2 made the structures and vibrations, from starts that learned potentials proposed, and r²SCAN+rVV10, optB88-vdW and RPBE are single points on those structures. optB88-vdW is close kin to rev-vdW-DF2, so their agreement shows little, and RPBE has no dispersion, so it binds large fragments too weakly. A star marks what is adsorbed. Each fragment is alone in its cell on a clean face, where a film that grows is crowded and rough. Energies are electronic, with no zero-point energy unless they say so. The slab is W64, with its lowest 32 atoms held, in a cell of 1.14 nm² by 27.5 Å, with a dipole correction. Its k-mesh is 3×3 for structures and 3×3 for energies, which are extrapolated from a Gaussian smearing of 0.2 eV. Each energy had a search for lower electronic states. rev-vdW-DF2's also tested for a magnet, and the other methods have spin only where it found one. Wavenumbers are with the slab held still, so by the reduced mass the stretch of a bond to one of its atoms is too low, by up to about half where that atom is much the lighter. Reactants and products are each at their lowest found, and apart, from runs that aren't among those timed here. For a metal complex that any cycle doses, a whole silane, H2, O2, O3 and N2O, that is only among the forms in which it lands from the gas. Atoms count as bonded within 1.22 times the sum of their covalent radii plus 0.1 Å, and hollows of different stacking aren't told apart.", "search": "The learned potential PET-MAD began 36 scans and 80 guesses with the bonds half made, and refined the lowest. Another learned potential climbed from 32 copies of the lowest tops. DFT tried 2 of the lowest paths, and a lower one may exist. Moves between sites and conformers are taken to be faster than the step. One calculator jumped between all these structures, which is the likely cause of any warning on its trajectory's energy.", "known_errors": ["Against 15 barriers of small molecules on Ru, Rh, Ir and NiAl, derived from measurements (three are those of functionals that match molecular beams, one of them RPBE), the mean absolute error was 0.41 eV (46% of the mean size) in rev-vdW-DF2, 0.50 (55%) in r²SCAN+rVV10, 0.35 (39%) in optB88-vdW and 0.16 (18%) in RPBE. On average rev-vdW-DF2 put the 7 from the gas 0.56 eV (77%) too low, the 5 splittings on the surface 0.29 eV (31%) too low and the 3 recombinations 0.28 eV (22%) too high. In rev-vdW-DF2, 29 differences between them of over 0.2 eV (0.87 on average) were 58% off, and 86% had the right sign. So rev-vdW-DF2 missed our pass mark (0.2 eV and 25%, with differences under 50% off and 85% right in sign). RPBE met it. Trends between faces are barely tested. No measured case had a halogen, a precursor or a large ligand, or was on Mo or a silicide.", "In all 26 whole reactions that were checked against tabulated enthalpies (of metal halides, carbonyls and RuO₄), all four methods put the way from the gaseous precursor to the film too far uphill, by a mean 1.6 to 1.9 eV a molecule (47% to 57% of the mean size). Their spread doesn't show this error, and how it's shared among the steps is unknown.", "A random 162 steps were searched again on PET-MAD alone, about three times as hard and from another seed. In rev-vdW-DF2 its top was over 0.1 eV lower (about 14% of a typical barrier) in 24, and that much higher in 11. Only 10 of the lower ones were converged saddles that lead to the products, and those were at most 0.5 eV lower.", "As a test of the program alone, VASP made r²SCAN+rVV10 single points on the same structures for 1099 steps of smaller fragments without spin. Its barriers differed from our DFT code's by a mean 0.004 eV (0.6% of their mean size), and by at most 0.03."], "outcome": "On the lowest proposed path DFT couldn't converge this step's saddle, so the barrier is only an estimate, which may be too high or too low. The top is no stationary point: DFT relaxed it with its reacting coordinates held where PET-MAD's path was highest, and with springs on any other bond within the adsorbate that was about to part. Its distances from the slab were held too, as a first relaxation slid away from that point or was otherwise unsound. ", "reaction_energy_eV": {"rev-vdW-DF2": -0.37, "r²SCAN+rVV10": -0.33, "optB88-vdW": -0.22, "RPBE": -0.05, "range": "0.32 eV, 132% of their mean size (0.15 eV without RPBE)", "signs": "agree"}, "in_rev-vdW-DF2": {"apart": {"WF6*": "F to 1 W (×3)", "H*": "H to 3 W", "WF5*": "W to 4 W; F to 1 W (×4)", "HF*": "F to 1 W"}, "at_the_top": {"bonds_to_the_slab_Å": {"F5–W(s)": [2.29], "F7–W(s)": [2.04], "H8–W(s)": [1.91, 1.98, 2.11]}, "own_bonds_Å": {"W1–F2": 1.85, "W1–F3": 1.87, "W1–F4": 1.86, "W1–F5": 2.03, "W1–F6": 1.86, "W1–F7": 2.2}, "bader_charge_e": -1.28, "bader_charges_e": {"W1": 2.93, "F2": -0.6, "F3": -0.58, "F4": -0.57, "F5": -0.73, "F6": -0.61, "F7": -0.72, "H8": -0.4}, "work_function_eV": {"clean": 5.02, "with_it": 5.45}, "d_band_centre_of_the_bonded_atoms_when_clean_eV": 0.0, "moment_of_the_cell_μB": 1.01, "largest_move_of_a_slab_atom_Å": 0.11, "wavenumbers_cm-1": "32i 12 29 44 60 104 123 141 148 184 194 204 223 235 260 402 403 615 626 652 658 679 970 1397", "structure_Å": "W1 0.00 0.00 3.59; F2 -1.12 1.47 3.48; F3 1.13 0.81 4.84; F4 -1.01 -0.88 4.88; F5 -1.16 -0.90 2.19; F6 1.26 -1.32 3.22; F7 1.17 1.18 2.14; H8 1.42 2.83 1.11; W(s) -0.81 -1.58 0.03; W(s) 1.02 1.01 0.11; W(s) 2.87 3.62 0.02; W(s) 0.10 3.64 0.00"}}, "notes": ["WF6* is taken as it lands from the gas, with no full bond from its W to the slab. A form with one may be much lower, and may be the one in which it lands on another face.", "Past the top further bonds part, to give WF4* + HF* + F*, so the path doesn't end at the equation's products, and any backward rate follows only from detailed balance."], "run_times": ["a search for a fragment's poses with the learned potential PET-MAD (71 atoms): 492 s on 16 vCPUs (AMD EPYC).", "a search for a step's saddles with the learned potential PET-MAD (72 atoms): 2,544 s on 16 vCPUs (AMD EPYC).", "a run of our DFT code that needed more memory (72 atoms): 27,679 s on 16 vCPUs (Intel Xeon).", "rev-vdW-DF2 search for a saddle and its ends in our DFT code, with the learned potential PET-MAD choosing the steps (72 atoms): 18,925 s on 32 vCPUs (Intel Xeon).", "rev-vdW-DF2 relaxation of a slab in our DFT code (64 atoms): 78 s on 16 vCPUs (Intel Xeon).", "rev-vdW-DF2 single point on a slab in our DFT code, with a search for lower electronic states, 3 runs (64 to 72 atoms): 57 to 1,011 s each on 16 vCPUs (AMD EPYC, Intel Xeon).", "r²SCAN+rVV10 single point on a slab in our DFT code, with a search for lower electronic states, 2 runs (64 to 72 atoms): 232 to 1,078 s each on 16 vCPUs (Intel Xeon).", "optB88-vdW single point on a slab in our DFT code, with a search for lower electronic states, 2 runs (64 to 72 atoms): 48 to 385 s each on 16 vCPUs (AMD EPYC).", "RPBE single point on a slab in our DFT code, with a search for lower electronic states, 2 runs (64 to 72 atoms): 58 to 650 s each on 16 vCPUs (Intel Xeon).", "searches for saddles and their ends with a learned potential, and not DFT (72 atoms): 22 s on one shared H100.", "rev-vdW-DF2 relaxation of a held top in our DFT code, with the learned potential PET-MAD choosing the steps (72 atoms): 449 s on 16 vCPUs (Intel Xeon).", "rev-vdW-DF2 force constants of an adsorbate by finite differences in our DFT code, 2 runs (72 atoms): 3,153 to 4,969 s each on 16 vCPUs (Intel Xeon)."]}